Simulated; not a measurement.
{"formula": "HfTiO4", "space_group": "P1", "property": "effective masses", "method": {"name": "r²SCAN without spin–orbit coupling or phonons, as the bare bands' conductivity masses, averaged over each edge's carriers at 300 K", "program": "The DFT code and BoltzTraP2 26.3.1"}, "notes": ["A carrier's mass is the harmonic mean over directions.", "The distance to the next band is the least at one k-point, among the states within 0.1 eV of the edge.", "Values are capped at 50 mₑ. A heavier mass is only rough, and the interpolation's noise can make it far too light.", "Coordinates of k are in the reciprocal axes of the conventional cell.", "The remaining notes are on the crystal's structure and ground state.", "In a wide-gap oxide of Ti, V, Nb, Ta, Mo or W, the gap in r²SCAN is typically 0 to 15% below the measured edge of absorption, by our tests."], "caution": "Some of these results are doubtful; see the notes after them.", "structure": {"cell": {"a": 4.753, "b": 5.609, "c": 10.083, "alpha": 90.34, "beta": 91.18, "gamma": 90.11}, "sites": [["Hf", "1a", 0, 0, 0], ["Hf", "1a", 0.004, 0.0089, 0.4955], ["Hf", "1a", 0.0099, 0.3785, 0.7545], ["Hf", "1a", 0.5113, 0.5134, 0.4921], ["Ti", "1a", 0.0044, 0.3795, 0.2435], ["Ti", "1a", 0.5012, 0.8626, 0.7501], ["Ti", "1a", 0.5002, 0.8772, 0.2459], ["Ti", "1a", 0.5044, 0.515, 1.0023], ["O", "1a", 0.2124, 0.3056, 0.4047], ["O", "1a", 0.2282, 0.075, 0.1707], ["O", "1a", 0.2414, 0.2994, 0.9241], ["O", "1a", 0.2514, 0.0775, 0.6676], ["O", "1a", 0.2629, 0.5744, 0.1598], ["O", "1a", 0.2825, 0.5877, 0.659], ["O", "1a", 0.2755, 0.7895, 0.9046], ["O", "1a", 0.297, 0.8061, 0.4044], ["O", "1a", 0.7012, 0.8023, 0.0878], ["O", "1a", 0.7207, 0.5807, 0.8464], ["O", "1a", 0.7338, 0.7962, 0.5942], ["O", "1a", 0.7528, 0.5846, 0.327], ["O", "1a", 0.7567, 0.082, 0.3271], ["O", "1a", 0.77, 0.0725, 0.8292], ["O", "1a", 0.7727, 0.3116, 0.0832], ["O", "1a", 0.7896, 0.2965, 0.5833]], "relaxed_in": "r²SCAN", "starting_structure": "a calculated one from the Materials Project"}, "values": {"electron_mass_mₑ": 7.5, "electron_masses_by_direction_mₑ": {"at 5° from the normal to the bc plane": 2.8, "at 5° from b": 36, "normal to the ab plane": "over 50"}, "electron_density_of_states_mass_mₑ": 9.5, "effective_density_of_conduction_states_at_300_K_per_cm3": 7.3e+20, "conduction_bottom_at": "near k = (0.02, −0.05, 0.25)", "distance_to_the_next_conduction_band_eV": 0.09, "hole_mass_mₑ": 4.6, "hole_masses_by_direction_mₑ": {"at 30° from b": 3.2, "at 30° from a": 3.5, "at 3° from the normal to the ab plane": 16}, "hole_density_of_states_mass_mₑ": 4.9, "effective_density_of_valence_states_at_300_K_per_cm3": 2.7e+20, "valence_top_at": "Γ", "distance_to_the_next_valence_band_eV": 0.04}, "ground_state": {"method": "r²SCAN", "program": "dft", "energy_above_hull_meV_per_atom": 29, "magnetic_order": "none"}, "notes_on_the_results": {"notes": ["The conduction band comes within 0.02 eV of its bottom at Γ too.", "Electrons, whose edge lies at a point near k = (0.02, −0.05, 0.25): 2.75 mₑ at 5° from the normal to the bc plane, 36.5 at 5° from b and 100 normal to the ab plane, with a harmonic mean of 7.49. Their band comes within 0.02 eV of that edge at Γ, where the gap counts as direct. Their density-of-states mass, with all bands and valleys, is 9.49 mₑ. At the edge's own wavevector, the next band lies 0.16 eV higher. Among the states within 0.1 eV of the edge, that vertical distance falls to about 0.09 eV."], "on_the_method": {"known_error": "We have no test on bands as narrow as its electrons' and holes', whose masses depend strongly on the functional, and whose real carriers often hop as small polarons."}}, "run_times": {"this_property": ["r²SCAN single point with band energies, 5 runs (24 atoms, 32 k-points): from 22 s (bands at 100 k-points) to 57 s (bands at 320 k-points) on 16 vCPUs (AMD EPYC), summing to 3.9 min.", "r²SCAN single point with band energies (24 atoms, 32 k-points, bands at 1 k-point): 18 s on 4 vCPUs (AMD EPYC).", "BoltzTraP2, band interpolation and Boltzmann transport (24 atoms, 14 bands, 612 irreducible k-points): 8 s on 4 vCPUs (AMD EPYC).", "Together these used 65 vCPU-minutes."]}}